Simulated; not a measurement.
{"material": "amorphous SiO₂/largely crystalline HfO₂ with an oxide layer of 75% B and 25% La", "family": "dipole layers between amorphous silica and largely crystalline hafnia", "design": {"dopant": "B", "codopant": "La", "share": 25}, "added_cations_1e14_per_cm2": {"B": 5.44, "La": 1.81}, "method": "Learned potentials made this structure. NEP89 quenched the two films, and PET-MAD relaxed them, and then, with every mass set to 25 u, melted the middle of the stack at 5000 K, held it at 3200 K for 4.5 ps, cooled it to 1400 K in 9 ps and then to 100 K, and relaxed it. r²SCAN at 500 eV (PAW, Γ point, dipole correction) then relaxed it for up to 12 steps, towards 0.12 eV/Å. Atoms tagged 0 stayed where the potentials put them, and those tagged 2 moved as one body. The undoped stacks' and crystalline oxides' values were calculated beforehand in the DFT code, with the same PAW files. A threshold shift is the vacuum step of a blank, which is the same stack with a layer of HfO₂, less this stack's.", "check_against_measurements": "This method missed its check: for six elements, differences between mean shifts were 0.32 V off, where 0.25 was allowed and predicting no change gives 0.44. That supports a large change's direction, and not its size. The other quantities are unchecked.", "limits": "There is no silicon channel, gate metal or fixed charge, and the layer was put at the interface by hand. The potentials have no explicit long-range electrostatics. PET-MAD's energies favour large dipoles more than r²SCAN's do, so it probably exaggerates differences between layers. The slab's free faces can set its gap. The melt's height is fixed by an assumed volume for each oxide, which the added thickness mostly repeats.", "note": "This is one small glass. Its step scatters from glass to glass by 0.6 to 1.2 V, depending on the layer, so only the mean of many is a prediction. A state's shares are as the DFT code divides it among the atoms, and another division would give other shares.", "zero_of_the_shifts": "The blank only adds HfO₂ to HfO₂, which should shift nothing, yet its vacuum step lies 0.26 ± 0.05 V from that of the stack with no layer, for an unknown cause. So the zero of these shifts is unsure by about that much, and those from the blank were mostly more negative than the measured ones.", "threshold_shift_of_all_cells_V": {"mean": -0.348, "standard_error": 0.078, "cells": 126, "mean_from_the_stack_with_no_layer": -0.085}, "left_out_of_the_mean_because": "the gap was under 0.2 eV", "r2SCAN": {"vacuum_step_hafnia_less_silica_eV": -1.353, "slab_gap_eV": 0.006, "highest_filled_state_shares": {"Si": 0.01, "O": 0.94, "Hf": 0.03, "B": 0.01, "La": 0.0}, "lowest_empty_state_shares": {"Si": 0.06, "O": 0.9, "Hf": 0.03, "B": 0.01, "La": 0.0}, "threshold_shift_V": -0.191, "largest_force_left_eV_per_angstrom": 0.143, "dopants": {"B": {"effective_coordination_number": 2.97, "oxygen_bond_angstrom": 1.365, "share_of_its_oxygens_on_Si": 0.12, "share_of_its_oxygens_on_Hf": 0.65}, "La": {"effective_coordination_number": 5.08, "oxygen_bond_angstrom": 2.418, "share_of_its_oxygens_on_Si": 0.36, "share_of_its_oxygens_on_Hf": 0.45}}, "Si_O_Si_bridges": 43, "oxygens_on_one_Si": 8, "O_O_bonds": 0}, "structure_from_the_learned_potentials": {"cell_angstrom": [10.5, 10.5, 29.0], "elements": "Si O Si Si Si O O O O Si O O Si O O O O O Si O O Si O O Si Si O Si O Si O O O O Si O O Si O Si O O O Si Si O Si Si Si O Si O O O Si O O O O O O O O Si O O O O O Si O O Hf O Hf O O O O O O Hf O O O Hf Hf O Hf O O Hf Hf Hf O O Hf O Hf O O Hf Hf Hf O Hf O O O Hf O O Hf Hf Hf O O O O O O Hf O O Hf O O O O O O O O O O Hf O O Hf Hf O O O O O B O La O B O O O O B O O B La B O B O O", "tags": "00001001110001000001110011011001110110111000011011000011100110111100100022121212221221212222211121112112212222112212212112211122222111111211111111111111111111111111", "positions_angstrom": [[8.664, 9.329, 6.292], [10.185, 8.838, 6.231], [7.684, 6.596, 6.145], [7.259, 2.282, 8.571], [6.292, 7.48, 16.781], [2.057, 10.131, 6.213], [5.978, 1.662, 7.777], [2.507, 5.96, 11.438], [4.631, 7.449, 11.907], [2.676, 2.311, 9.231], [9.453, 3.037, 5.298], [3.985, 9.291, 7.688], [4.941, 5.082, 6.318], [10.289, 0.077, 9.308], [10.035, 4.465, 7.547], [1.264, 8.725, 8.277], [8.048, 9.364, 7.812], [1.68, 3.224, 8.344], [7.469, 8.053, 8.612], [3.647, 9.803, 12.638], [3.568, 7.321, 9.501], [2.076, 10.063, 12.309], [6.226, 5.941, 5.802], [8.746, 0.332, 5.682], [5.164, 4.314, 9.251], [3.908, 6.478, 10.859], [8.416, 2.32, 7.456], [9.284, 0.797, 10.391], [4.074, 3.126, 9.433], [5.539, 1.998, 6.232], [4.389, 0.881, 5.961], [0.038, 5.886, 12.368], [10.283, 8.126, 10.346], [7.914, 1.412, 9.773], [3.386, 0.126, 7.003], [1.136, 9.415, 13.414], [0.487, 5.037, 9.947], [2.026, 5.938, 6.166], [8.92, 10.106, 11.444], [4.912, 9.06, 11.871], [6.671, 3.676, 9.182], [6.88, 1.986, 5.309], [7.811, 8.13, 5.544], [4.512, 8.522, 8.99], [0.859, 4.606, 8.461], [10.203, 1.985, 11.008], [1.322, 2.219, 11.23], [1.22, 8.806, 6.655], [1.105, 5.173, 11.446], [4.956, 5.286, 10.515], [9.922, 4.499, 5.918], [8.8, 5.603, 5.523], [1.813, 5.718, 7.767], [5.887, 7.891, 8.471], [8.942, 8.49, 11.201], [1.445, 3.671, 11.939], [6.115, 9.481, 12.791], [4.932, 5.23, 7.922], [3.539, 5.602, 5.7], [1.893, 1.17, 12.282], [3.65, 8.709, 20.139], [0.9, 5.006, 5.402], [4.851, 9.482, 10.272], [0.7, 9.262, 9.665], [7.745, 8.089, 10.181], [8.883, 7.59, 12.512], [4.967, 3.49, 6.008], [1.839, 7.519, 5.913], [1.853, 9.596, 10.746], [8.409, 1.913, 5.885], [7.998, 6.759, 7.76], [3.024, 1.074, 8.246], [6.292, 5.29, 22.176], [7.404, 3.54, 21.885], [4.306, 6.738, 19.7], [10.125, 0.038, 21.688], [0.887, 5.335, 20.048], [7.734, 1.791, 23.699], [4.317, 2.122, 15.132], [4.926, 1.788, 23.651], [10.124, 3.533, 21.684], [3.628, 0.037, 23.274], [8.518, 5.663, 19.83], [2.156, 0.037, 21.882], [7.405, 0.042, 21.886], [1.116, 10.08, 15.344], [1.04, 1.787, 22.165], [5.908, 3.969, 17.782], [1.042, 8.788, 22.167], [2.484, 8.788, 23.697], [2.483, 1.79, 23.691], [8.88, 3.538, 23.272], [1.042, 5.286, 22.166], [1.804, 3.577, 19.462], [7.515, 8.353, 17.356], [5.507, 10.392, 18.056], [6.293, 8.792, 22.174], [2.6, 7.572, 18.442], [10.008, 6.858, 19.516], [9.697, 0.473, 15.008], [4.876, 0.04, 21.691], [7.786, 5.01, 18.111], [5.09, 3.484, 19.53], [8.879, 0.04, 23.274], [7.736, 5.289, 23.702], [0.198, 10.485, 19.239], [10.178, 1.788, 23.644], [4.926, 5.289, 23.65], [2.154, 7.038, 21.884], [6.29, 1.791, 22.175], [3.032, 9.43, 15.666], [6.57, 1.711, 13.385], [3.628, 7.037, 23.276], [3.626, 3.538, 23.274], [9.239, 7.483, 15.975], [10.123, 7.036, 21.684], [4.926, 8.787, 23.647], [2.427, 10.116, 18.794], [2.483, 5.287, 23.696], [8.815, 0.807, 18.715], [5.953, 1.719, 20.072], [8.882, 7.038, 23.275], [7.736, 8.794, 23.701], [0.894, 1.793, 20.023], [4.347, 0.222, 19.575], [5.92, 5.373, 20.037], [4.875, 7.038, 21.691], [10.178, 5.286, 23.641], [4.875, 3.538, 21.692], [2.155, 3.539, 21.879], [10.178, 8.783, 23.643], [9.26, 8.817, 19.257], [1.111, 8.642, 20.015], [3.462, 4.888, 19.484], [8.604, 3.381, 17.636], [3.419, 7.767, 16.57], [6.06, 4.15, 13.718], [7.404, 7.041, 21.891], [9.316, 1.708, 16.816], [7.4, 9.823, 18.753], [2.106, 1.231, 14.924], [6.321, 8.928, 20.115], [0.465, 8.322, 16.178], [9.469, 6.279, 17.601], [0.084, 2.944, 15.808], [9.648, 6.61, 13.107], [8.309, 9.014, 14.974], [4.808, 4.452, 15.723], [9.491, 6.35, 14.412], [1.208, 3.405, 16.333], [0.4, 0.479, 17.297], [7.664, 0.57, 16.069], [2.462, 3.428, 15.678], [1.288, 3.776, 17.648], [2.44, 8.767, 19.33], [5.126, 7.113, 17.891], [3.494, 2.225, 19.281], [2.958, 2.196, 15.206], [5.404, 10.457, 14.732], [6.328, 2.934, 13.499], [3.34, 6.124, 15.651], [8.53, 10.304, 15.266], [7.03, 6.092, 16.388], [5.356, 8.19, 15.701]]}, "structure_after_r2SCAN": {"cell_angstrom": [10.5, 10.5, 29.0], "elements": "Si O Si Si Si O O O O Si O O Si O O O O O Si O O Si O O Si Si O Si O Si O O O O Si O O Si O Si O O O Si Si O Si Si Si O Si O O O Si O O O O O O O O Si O O O O O Si O O Hf O Hf O O O O O O Hf O O O Hf Hf O Hf O O Hf Hf Hf O O Hf O Hf O O Hf Hf Hf O Hf O O O Hf O O Hf Hf Hf O O O O O O Hf O O Hf O O O O O O O O O O Hf O O Hf Hf O O O O O B O La O B O O O O B O O B La B O B O O", "tags": "00001001110001000001110011011001110110111000011011000011100110111100100022121212221221212222211121112112212222112212212112211122222111111211111111111111111111111111", "positions_angstrom": [[8.664, 9.329, 6.292], [10.185, 8.838, 6.231], [7.684, 6.596, 6.145], [7.259, 2.282, 8.571], [6.746, 7.669, 16.993], [2.057, 10.131, 6.213], [5.978, 1.662, 7.777], [2.515, 5.988, 11.468], [4.644, 7.469, 11.907], [2.702, 2.326, 9.201], [9.453, 3.037, 5.298], [3.985, 9.291, 7.688], [4.941, 5.082, 6.318], [10.323, 0.072, 9.322], [10.035, 4.465, 7.547], [1.264, 8.725, 8.277], [8.048, 9.364, 7.812], [1.68, 3.224, 8.344], [7.469, 8.053, 8.612], [3.754, 9.851, 12.62], [3.558, 7.336, 9.515], [2.171, 10.103, 12.322], [6.226, 5.941, 5.802], [8.746, 0.332, 5.682], [5.176, 4.328, 9.25], [3.91, 6.49, 10.86], [8.416, 2.32, 7.456], [9.3, 0.789, 10.383], [4.081, 3.137, 9.444], [5.539, 1.998, 6.232], [4.389, 0.881, 5.961], [0.042, 5.886, 12.386], [10.291, 8.12, 10.362], [7.933, 1.418, 9.776], [3.386, 0.126, 7.003], [1.308, 9.565, 13.548], [0.506, 5.043, 9.954], [2.026, 5.938, 6.166], [8.934, 10.107, 11.44], [4.964, 9.067, 11.815], [6.673, 3.672, 9.196], [6.88, 1.986, 5.309], [7.811, 8.13, 5.544], [4.512, 8.522, 8.99], [0.859, 4.606, 8.461], [10.232, 1.969, 11.016], [1.33, 2.245, 11.238], [1.22, 8.806, 6.655], [1.113, 5.201, 11.45], [4.954, 5.294, 10.525], [9.922, 4.499, 5.918], [8.8, 5.603, 5.523], [1.813, 5.718, 7.767], [5.887, 7.891, 8.471], [8.945, 8.488, 11.209], [1.468, 3.695, 11.93], [6.231, 9.48, 12.659], [4.932, 5.23, 7.922], [3.539, 5.602, 5.7], [2.003, 1.212, 12.248], [4.19, 8.918, 20.322], [0.9, 5.006, 5.402], [4.856, 9.506, 10.245], [0.72, 9.247, 9.68], [7.754, 8.071, 10.191], [8.934, 7.633, 12.561], [4.967, 3.49, 6.008], [1.839, 7.519, 5.913], [1.855, 9.571, 10.803], [8.409, 1.913, 5.885], [7.998, 6.759, 7.76], [3.024, 1.074, 8.246], [6.874, 5.506, 22.342], [7.985, 3.756, 22.052], [4.822, 6.94, 19.906], [10.706, 0.254, 21.854], [1.432, 5.555, 20.205], [8.316, 2.007, 23.866], [4.803, 2.213, 15.072], [5.507, 2.003, 23.818], [10.706, 3.749, 21.85], [4.209, 0.253, 23.441], [9.09, 5.849, 20.019], [2.737, 0.252, 22.049], [7.987, 0.258, 22.052], [1.481, 10.227, 15.467], [1.622, 2.003, 22.331], [6.431, 4.132, 17.937], [1.624, 9.003, 22.334], [3.065, 9.004, 23.864], [3.064, 2.006, 23.857], [9.461, 3.753, 23.439], [1.623, 5.502, 22.332], [2.355, 3.79, 19.647], [8.001, 8.474, 17.581], [5.992, 10.47, 18.324], [6.874, 9.007, 22.34], [3.095, 7.777, 18.62], [10.548, 7.06, 19.672], [10.028, 0.687, 15.283], [5.458, 0.256, 21.858], [8.278, 5.244, 18.315], [5.635, 3.682, 19.711], [9.461, 0.256, 23.441], [8.318, 5.504, 23.868], [0.788, 10.7, 19.444], [10.759, 2.004, 23.81], [5.508, 5.505, 23.817], [2.736, 7.253, 22.05], [6.871, 2.006, 22.341], [3.37, 9.477, 15.711], [7.384, 1.483, 13.962], [4.21, 7.252, 23.442], [4.207, 3.753, 23.441], [9.583, 7.635, 16.09], [10.704, 7.252, 21.85], [5.507, 9.003, 23.814], [2.965, 10.32, 18.956], [3.064, 5.503, 23.863], [9.438, 1.087, 19.01], [6.503, 1.926, 20.228], [9.463, 7.254, 23.442], [8.317, 9.01, 23.868], [1.489, 2.008, 20.203], [4.838, 0.45, 19.796], [6.496, 5.584, 20.164], [5.456, 7.254, 21.857], [10.759, 5.501, 23.807], [5.456, 3.754, 21.859], [2.736, 3.755, 22.046], [10.759, 8.999, 23.81], [9.815, 9.051, 19.384], [1.668, 8.859, 20.204], [4.005, 5.09, 19.711], [9.152, 3.635, 17.788], [3.887, 7.893, 16.734], [7.056, 3.965, 14.205], [7.986, 7.257, 22.058], [9.861, 1.892, 17.107], [8.015, 10.092, 18.834], [2.567, 1.362, 14.965], [6.953, 9.132, 20.247], [0.762, 8.539, 16.307], [9.928, 6.493, 17.761], [0.668, 3.072, 16.003], [9.754, 6.696, 13.154], [8.614, 9.236, 15.181], [5.395, 4.528, 15.856], [9.76, 6.55, 14.489], [1.805, 3.542, 16.535], [0.959, 0.672, 17.473], [8.243, 0.568, 16.724], [3.046, 3.494, 15.885], [1.837, 3.992, 17.816], [2.985, 8.971, 19.498], [5.595, 7.292, 18.086], [4.038, 2.441, 19.448], [3.46, 2.305, 15.262], [5.623, 10.415, 14.606], [7.244, 2.729, 14.039], [3.905, 6.215, 15.887], [8.911, 10.462, 15.638], [7.472, 6.283, 16.543], [5.801, 8.39, 15.915]]}, "run_times": ["melt and quench of 2 cells with the learned potential PET-MAD, 64 runs (164 atoms): 2,804 to 8,060 s each on 4 vCPUs (AMD EPYC, Intel Xeon).", "r²SCAN relaxation, 128 runs (164 atoms): 140 to 1,223 s each on 16 vCPUs (AMD EPYC, Intel Xeon).", "HSE06 single point, 4 runs (164 atoms): 433 to 554 s each on 16 vCPUs (AMD EPYC)."]}